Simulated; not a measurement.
{"material": "amorphous SiO₂/largely crystalline HfO₂ with an oxide layer of 50% Cs and 50% Hg", "family": "dipole layers between amorphous silica and largely crystalline hafnia", "design": {"dopant": "Hg", "codopant": "Cs", "share": 50}, "added_cations_1e14_per_cm2": {"Cs": 3.63, "Hg": 3.63}, "method": "Learned potentials made this structure. NEP89 quenched the two films, and PET-MAD relaxed them, and then, with every mass set to 25 u, melted the middle of the stack at 5000 K, held it at 3200 K for 4.5 ps, cooled it to 1400 K in 9 ps and then to 100 K, and relaxed it. r²SCAN at 500 eV (PAW, Γ point, dipole correction) then relaxed it for up to 12 steps, towards 0.12 eV/Å. Atoms tagged 0 stayed where the potentials put them, and those tagged 2 moved as one body. The undoped stacks' and crystalline oxides' values were calculated beforehand in the DFT code, with the same PAW files. A threshold shift is the vacuum step of a blank, which is the same stack with a layer of HfO₂, less this stack's.", "check_against_measurements": "This method missed its check: for six elements, differences between mean shifts were 0.32 V off, where 0.25 was allowed and predicting no change gives 0.44. That supports a large change's direction, and not its size. The other quantities are unchecked. No measured shift was compared for Cs. No measured shift was compared for Hg.", "limits": "There is no silicon channel, gate metal or fixed charge, and the layer was put at the interface by hand. The potentials have no explicit long-range electrostatics. PET-MAD's energies favour large dipoles more than r²SCAN's do, so it probably exaggerates differences between layers. The slab's free faces can set its gap. The melt's height is fixed by an assumed volume for each oxide, which the added thickness mostly repeats.", "note": "This is one small glass. Its step scatters from glass to glass by 0.6 to 1.2 V, depending on the layer, so only the mean of many is a prediction. A state's shares are as the DFT code divides it among the atoms, and another division would give other shares.", "zero_of_the_shifts": "The blank only adds HfO₂ to HfO₂, which should shift nothing, yet its vacuum step lies 0.26 ± 0.05 V from that of the stack with no layer, for an unknown cause. So the zero of these shifts is unsure by about that much, and those from the blank were mostly more negative than the measured ones.", "threshold_shift_of_all_cells_V": {"mean": -1.656, "standard_error": 0.107, "cells": 99, "mean_from_the_stack_with_no_layer": -1.392}, "r2SCAN": {"vacuum_step_hafnia_less_silica_eV": -1.36, "slab_gap_eV": 0.533, "highest_filled_state_shares": {"O": 0.93, "Si": 0.05, "Hf": 0.0, "Hg": 0.0, "Cs": 0.01}, "lowest_empty_state_shares": {"O": 0.49, "Si": 0.0, "Hf": 0.03, "Hg": 0.46, "Cs": 0.01}, "threshold_shift_V": -0.199, "largest_force_left_eV_per_angstrom": 0.042, "dopants": {"Cs": {"effective_coordination_number": 6.2, "oxygen_bond_angstrom": 3.093, "share_of_its_oxygens_on_Si": 0.57, "share_of_its_oxygens_on_Hf": 0.48}, "Hg": {"effective_coordination_number": 2.62, "oxygen_bond_angstrom": 2.121, "share_of_its_oxygens_on_Si": 0.44, "share_of_its_oxygens_on_Hf": 0.56}}, "Si_O_Si_bridges": 45, "oxygens_on_one_Si": 6, "O_O_bonds": 0}, "structure_from_the_learned_potentials": {"cell_angstrom": [10.5, 10.5, 30.0], "elements": "O O Si O O O O Si Si O O Si O O O Si O O Si Si Si O O Si O O O Si O O Si Si O O O O O Si Si O O O Si Si O O Si O O Si O O O O O O O O O Si O Si Si O O O O Si Si O O Si O Hf O Hf O Hf Hf O O Hf Hf O O O O Hf O O O O O O O Hf O Hf O Hf O Hf O O Hf O O Hf O O O Hf O Hf O O O O O Hf O O O Hf O O O O Hf Hf O Hf Hf Hf O O O Hf O O O O O Hf Hg Hg Cs O O Cs O Hg O Cs Hg O Cs O", "tags": "01110100010100111001001000001100110001001010111011101010000110101111011111221112112122221122211211111212211122222222111112111212122112122221122211111111111111", "positions_angstrom": [[2.293, 9.936, 7.3], [6.72, 0.652, 10.847], [5.935, 10.437, 13.768], [7.036, 4.506, 13.213], [10.026, 10.475, 7.505], [7.45, 10.04, 13.111], [7.614, 9.796, 6.196], [3.198, 8.731, 6.705], [0.568, 2.601, 8.773], [3.371, 3.235, 10.88], [9.346, 1.275, 5.408], [3.847, 10.056, 11.509], [1.461, 1.271, 8.78], [9.196, 4.045, 5.539], [8.74, 6.275, 12.152], [6.667, 6.404, 9.828], [8.921, 9.958, 10.705], [6.15, 9.936, 8.352], [1.002, 10.329, 8.199], [7.955, 4.845, 11.945], [3.392, 6.002, 7.581], [3.493, 7.612, 7.858], [9.283, 3.955, 11.781], [0.441, 7.893, 5.905], [5.853, 1.203, 6.39], [0.282, 7.858, 7.546], [1.754, 5.787, 7.648], [6.083, 5.442, 6.847], [8.029, 7.325, 9.94], [4.393, 0.074, 10.068], [0.398, 6.431, 8.357], [9.341, 2.633, 6.328], [7.041, 5.002, 10.597], [5.366, 7.069, 10.545], [2.081, 8.043, 5.633], [0.166, 2.857, 7.231], [4.703, 9.292, 6.223], [2.901, 4.407, 9.864], [6.062, 10.117, 6.735], [10.09, 9.16, 5.324], [2.996, 0.832, 12.017], [6.029, 2.026, 8.851], [3.917, 7.038, 11.305], [9.2, 10.286, 6.1], [0.79, 9.473, 9.578], [1.445, 3.872, 9.342], [0.022, 9.649, 11.018], [9.614, 5.577, 7.761], [0.972, 2.687, 11.964], [2.578, 2.386, 12.093], [9.872, 2.349, 9.843], [6.267, 6.156, 8.29], [3.239, 8.537, 11.241], [4.55, 5.86, 6.38], [0.559, 0.067, 12.143], [10.116, 6.56, 5.393], [7.469, 5.895, 6.074], [5.995, 3.833, 6.851], [8.076, 2.392, 7.308], [5.833, 0.545, 9.52], [4.909, 9.742, 12.691], [9.087, 5.544, 6.184], [9.933, 2.503, 11.467], [3.85, 4.76, 8.551], [10.28, 8.137, 11.648], [5.661, 9.697, 15.213], [5.873, 1.5, 13.922], [9.362, 7.072, 10.87], [6.465, 2.39, 7.333], [8.84, 1.576, 12.223], [0.056, 6.417, 9.923], [7.997, 0.275, 11.742], [6.189, 9.858, 21.113], [4.572, 3.886, 20.181], [4.654, 0.54, 22.667], [8.146, 1.802, 24.246], [5.502, 7.264, 16.585], [1.118, 5.723, 20.496], [0.442, 1.508, 20.9], [6.392, 2.953, 24.675], [2.911, 5.884, 10.633], [4.571, 9.153, 16.897], [9.892, 4.388, 23.143], [4.814, 3.65, 18.248], [4.653, 5.79, 22.661], [9.899, 0.512, 24.62], [1.143, 0.546, 22.662], [4.648, 7.05, 24.243], [6.478, 3.973, 20.912], [10.068, 4.256, 20.986], [9.902, 8.203, 24.673], [8.149, 8.518, 22.86], [4.651, 8.517, 22.854], [6.571, 1.156, 19.391], [10.331, 7.352, 20.772], [4.647, 1.802, 24.246], [9.115, 1.878, 20.236], [4.539, 7.61, 20.545], [2.957, 5.632, 16.692], [4.746, 5.432, 17.338], [3.872, 2.031, 20.266], [1.144, 1.803, 24.244], [8.231, 5.766, 19.409], [1.143, 3.27, 22.853], [1.145, 7.053, 24.24], [3.138, 9.578, 20.966], [0.948, 5.592, 18.538], [1.604, 7.068, 17.18], [6.403, 0.512, 24.617], [4.646, 3.264, 22.851], [2.895, 5.76, 24.605], [9.899, 9.64, 23.146], [8.142, 5.796, 22.662], [2.894, 4.383, 23.14], [8.143, 3.269, 22.855], [1.138, 5.793, 22.66], [2.853, 8.464, 16.304], [2.451, 7.224, 20.512], [4.332, 0.411, 17.805], [8.229, 7.288, 20.59], [10.047, 10.093, 21.086], [2.896, 8.2, 24.671], [0.046, 6.726, 16.032], [4.724, 0.342, 19.802], [8.815, 3.572, 18.046], [6.397, 5.76, 24.619], [1.076, 8.544, 18.394], [6.396, 8.202, 24.676], [1.232, 8.956, 20.239], [6.402, 9.636, 23.148], [8.154, 0.545, 22.664], [7.9, 0.137, 20.408], [8.32, 3.846, 19.957], [6.395, 4.387, 23.145], [6.356, 7.206, 21.135], [9.894, 2.954, 24.673], [2.896, 0.511, 24.613], [8.148, 7.05, 24.247], [2.895, 2.952, 24.671], [8.2, 8.929, 19.498], [5.555, 4.613, 15.665], [1.148, 8.52, 22.849], [9.893, 5.762, 24.615], [2.899, 9.636, 23.146], [9.586, 5.23, 17.124], [4.881, 7.032, 14.593], [10.194, 9.484, 14.618], [4.791, 8.703, 18.928], [4.59, 5.933, 19.381], [6.759, 1.884, 16.652], [3.005, 3.089, 13.483], [7.644, 5.096, 15.328], [1.346, 0.618, 19.567], [2.245, 2.377, 17.22], [5.062, 3.564, 13.525], [2.728, 4.456, 20.998], [1.162, 5.532, 13.382], [4.056, 6.504, 12.829]]}, "structure_after_r2SCAN": {"cell_angstrom": [10.5, 10.5, 30.0], "elements": "O O Si O O O O Si Si O O Si O O O Si O O Si Si Si O O Si O O O Si O O Si Si O O O O O Si Si O O O Si Si O O Si O O Si O O O O O O O O O Si O Si Si O O O O Si Si O O Si O Hf O Hf O Hf Hf O O Hf Hf O O O O Hf O O O O O O O Hf O Hf O Hf O Hf O O Hf O O Hf O O O Hf O Hf O O O O O Hf O O O Hf O O O O Hf Hf O Hf Hf Hf O O O Hf O O O O O Hf Hg Hg Cs O O Cs O Hg O Cs Hg O Cs O", "tags": "01110100010100111001001000001100110001001010111011101010000110101111011111221112112122221122211211111212211122222222111112111212122112122221122211111111111111", "positions_angstrom": [[2.293, 9.936, 7.3], [6.755, 0.658, 10.816], [6.065, 10.437, 13.635], [7.132, 4.476, 13.173], [10.026, 10.475, 7.505], [7.555, 9.991, 12.994], [7.614, 9.796, 6.196], [3.198, 8.731, 6.705], [0.568, 2.601, 8.773], [3.388, 3.247, 10.877], [9.346, 1.275, 5.408], [3.881, 10.051, 11.498], [1.461, 1.271, 8.78], [9.196, 4.045, 5.539], [8.766, 6.29, 12.128], [6.685, 6.42, 9.814], [8.996, 10.041, 10.59], [6.15, 9.936, 8.352], [1.002, 10.329, 8.199], [8.021, 4.851, 11.893], [3.392, 6.002, 7.581], [3.493, 7.612, 7.858], [9.357, 3.976, 11.742], [0.441, 7.893, 5.905], [5.853, 1.203, 6.39], [0.282, 7.858, 7.546], [1.754, 5.787, 7.648], [6.083, 5.442, 6.847], [8.032, 7.36, 9.93], [4.402, 0.092, 10.061], [0.398, 6.431, 8.357], [9.341, 2.633, 6.328], [7.082, 5.016, 10.569], [5.387, 7.087, 10.53], [2.081, 8.043, 5.633], [0.166, 2.857, 7.231], [4.703, 9.292, 6.223], [2.902, 4.41, 9.854], [6.062, 10.117, 6.735], [10.09, 9.16, 5.324], [3.05, 0.829, 12.046], [6.029, 2.026, 8.851], [3.932, 7.046, 11.264], [9.2, 10.286, 6.1], [0.848, 9.446, 9.56], [1.444, 3.871, 9.35], [0.061, 9.671, 10.972], [9.614, 5.577, 7.761], [1.016, 2.685, 11.987], [2.628, 2.384, 12.092], [9.881, 2.345, 9.842], [6.267, 6.156, 8.29], [3.25, 8.541, 11.235], [4.55, 5.86, 6.38], [0.602, 0.091, 12.092], [10.116, 6.56, 5.393], [7.469, 5.895, 6.074], [5.995, 3.833, 6.851], [8.076, 2.392, 7.308], [5.842, 0.55, 9.509], [4.984, 9.709, 12.637], [9.087, 5.544, 6.184], [9.986, 2.506, 11.459], [3.85, 4.76, 8.551], [10.257, 8.188, 11.634], [5.888, 9.747, 15.103], [5.994, 1.506, 13.725], [9.367, 7.108, 10.85], [6.465, 2.39, 7.333], [8.88, 1.593, 12.213], [0.061, 6.434, 9.925], [8.065, 0.299, 11.66], [6.429, 9.934, 20.83], [4.794, 3.925, 19.972], [4.893, 0.648, 22.376], [8.385, 1.91, 23.955], [5.749, 7.291, 16.375], [1.353, 5.814, 20.233], [0.689, 1.595, 20.596], [6.631, 3.061, 24.384], [2.917, 5.899, 10.602], [4.795, 9.186, 16.724], [10.131, 4.496, 22.853], [5.062, 3.693, 18.047], [4.892, 5.898, 22.371], [10.138, 0.62, 24.329], [1.382, 0.654, 22.372], [4.887, 7.158, 23.952], [6.723, 4.061, 20.652], [10.298, 4.339, 20.699], [10.141, 8.311, 24.382], [8.388, 8.626, 22.569], [4.89, 8.625, 22.564], [6.776, 1.274, 19.152], [10.567, 7.439, 20.5], [4.886, 1.91, 23.955], [9.356, 1.976, 19.894], [4.784, 7.691, 20.346], [3.188, 5.681, 16.548], [4.976, 5.504, 17.208], [4.05, 2.096, 20.037], [1.383, 1.911, 23.954], [8.476, 5.843, 19.127], [1.382, 3.378, 22.562], [1.384, 7.161, 23.949], [3.37, 9.656, 20.692], [1.085, 5.636, 18.258], [1.809, 7.126, 16.947], [6.642, 0.62, 24.327], [4.885, 3.372, 22.56], [3.134, 5.868, 24.314], [10.138, 9.748, 22.856], [8.381, 5.904, 22.372], [3.134, 4.491, 22.85], [8.382, 3.377, 22.564], [1.377, 5.901, 22.369], [3.089, 8.479, 16.095], [2.671, 7.311, 20.152], [4.527, 0.462, 17.579], [8.469, 7.387, 20.311], [10.281, 10.198, 20.796], [3.135, 8.308, 24.38], [0.234, 6.759, 15.787], [4.936, 0.425, 19.571], [8.998, 3.664, 17.741], [6.636, 5.868, 24.328], [1.228, 8.605, 18.114], [6.635, 8.31, 24.386], [1.448, 9.042, 19.955], [6.641, 9.744, 22.858], [8.393, 0.653, 22.374], [8.129, 0.239, 20.128], [8.541, 3.932, 19.718], [6.634, 4.495, 22.855], [6.614, 7.294, 20.879], [10.133, 3.062, 24.382], [3.135, 0.619, 24.323], [8.387, 7.158, 23.956], [3.134, 3.06, 24.38], [8.434, 9.027, 19.221], [5.782, 4.605, 15.551], [1.387, 8.628, 22.558], [10.132, 5.87, 24.324], [3.138, 9.744, 22.855], [9.809, 5.306, 16.903], [5.004, 7.049, 14.451], [10.251, 9.593, 14.565], [5.05, 8.759, 18.72], [4.831, 5.984, 19.203], [6.996, 1.884, 16.415], [3.078, 3.078, 13.484], [7.799, 5.067, 15.232], [1.585, 0.691, 19.276], [2.603, 2.424, 16.757], [5.137, 3.562, 13.471], [2.945, 4.548, 20.718], [1.212, 5.558, 13.209], [4.08, 6.486, 12.775]]}, "run_times": ["melt and quench of 2 cells with the learned potential PET-MAD, 64 runs (158 atoms): 2,548 to 8,130 s each on 4 vCPUs (AMD EPYC, Intel Xeon).", "r²SCAN relaxation, 119 runs (158 atoms): 164 to 1,508 s each on 16 vCPUs (AMD EPYC, Intel Xeon).", "HSE06 single point, 3 runs (158 atoms): 474 to 675 s each on 16 vCPUs (AMD EPYC)."]}